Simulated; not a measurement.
{"material": "amorphous SiO₂/largely crystalline HfO₂ with an oxide layer of 75% La and 25% Sn", "family": "dipole layers between amorphous silica and largely crystalline hafnia", "design": {"dopant": "Sn", "codopant": "La", "share": 75}, "added_cations_1e14_per_cm2": {"La": 5.44, "Sn": 1.81}, "method": "Learned potentials made this structure. NEP89 quenched the two films, and PET-MAD relaxed them, and then, with every mass set to 25 u, melted the middle of the stack at 5000 K, held it at 3200 K for 4.5 ps, cooled it to 1400 K in 9 ps and then to 100 K, and relaxed it. r²SCAN at 500 eV (PAW, Γ point, dipole correction) then relaxed it for up to 12 steps, towards 0.12 eV/Å. Atoms tagged 0 stayed where the potentials put them, and those tagged 2 moved as one body. The undoped stacks' and crystalline oxides' values were calculated beforehand in the DFT code, with the same PAW files. A threshold shift is the vacuum step of a blank, which is the same stack with a layer of HfO₂, less this stack's.", "check_against_measurements": "This method missed its check: for six elements, differences between mean shifts were 0.32 V off, where 0.25 was allowed and predicting no change gives 0.44. That supports a large change's direction, and not its size. The other quantities are unchecked. No measured shift was compared for Sn.", "limits": "There is no silicon channel, gate metal or fixed charge, and the layer was put at the interface by hand. The potentials have no explicit long-range electrostatics. PET-MAD's energies favour large dipoles more than r²SCAN's do, so it probably exaggerates differences between layers. The slab's free faces can set its gap. The melt's height is fixed by an assumed volume for each oxide, which the added thickness mostly repeats.", "note": "This is one small glass. Its step scatters from glass to glass by 0.6 to 1.2 V, depending on the layer, so only the mean of many is a prediction. A state's shares are as the DFT code divides it among the atoms, and another division would give other shares.", "zero_of_the_shifts": "The blank only adds HfO₂ to HfO₂, which should shift nothing, yet its vacuum step lies 0.26 ± 0.05 V from that of the stack with no layer, for an unknown cause. So the zero of these shifts is unsure by about that much, and those from the blank were mostly more negative than the measured ones.", "threshold_shift_of_all_cells_V": {"mean": -0.511, "standard_error": 0.065, "cells": 123, "mean_from_the_stack_with_no_layer": -0.237}, "r2SCAN": {"vacuum_step_hafnia_less_silica_eV": -0.796, "slab_gap_eV": 3.862, "highest_filled_state_shares": {"O": 0.94, "Si": 0.01, "Hf": 0.03, "Sn": 0.0, "La": 0.02}, "lowest_empty_state_shares": {"O": 0.56, "Si": 0.02, "Hf": 0.06, "Sn": 0.3, "La": 0.06}, "threshold_shift_V": -0.748, "largest_force_left_eV_per_angstrom": 0.107, "dopants": {"La": {"effective_coordination_number": 5.48, "oxygen_bond_angstrom": 2.435, "share_of_its_oxygens_on_Si": 0.62, "share_of_its_oxygens_on_Hf": 0.38}, "Sn": {"effective_coordination_number": 4.71, "oxygen_bond_angstrom": 2.021, "share_of_its_oxygens_on_Si": 0.4, "share_of_its_oxygens_on_Hf": 0.4}}, "Si_O_Si_bridges": 41, "oxygens_on_one_Si": 15, "O_O_bonds": 0}, "structure_from_the_learned_potentials": {"cell_angstrom": [10.5, 10.5, 30.0], "elements": "O Si Si Si O O O Si O O O O O O O Si O O Si Si O O Si O O Si O O Si O Si O Si O Si O O O Si O O O O O Si Si O O O Si O O O O Si O O Si O O O O O Si O Si O Si Si Si O O O O O Hf O Hf O O Hf Hf Hf Hf Hf O O O Hf O O O O Hf O Hf O O O O O O O O O O O O O Hf O Hf Hf O Hf Hf O O O O Hf Hf O O O Hf O O Hf O Hf Hf Hf O O O Hf O O O O Hf O O O Sn O La O O La O La La La O O La Sn O O O O O O", "tags": "111010100110101011000100100011101000011111101111011010101000010100111010111121111111212121222221221212221222122122211111211122211122221122122121111111111111111111111", "positions_angstrom": [[2.271, 9.866, 18.326], [7.689, 9.002, 10.549], [2.224, 9.069, 16.864], [6.634, 8.382, 7.746], [5.221, 9.661, 12.594], [3.826, 2.789, 9.061], [7.316, 7.548, 11.26], [9.465, 2.589, 8.514], [0.504, 2.255, 8.05], [1.561, 5.115, 16.472], [3.155, 6.656, 11.944], [0.215, 10.23, 8.007], [9.277, 8.95, 10.24], [9.564, 5.928, 6.326], [3.985, 1.161, 11.175], [0.152, 10.073, 6.372], [0.658, 3.146, 11.984], [5.825, 3.008, 10.84], [8.408, 1.641, 6.077], [4.251, 2.934, 7.521], [5.741, 6.997, 7.748], [2.744, 9.414, 11.982], [5.97, 5.375, 7.669], [7.142, 5.053, 6.605], [8.056, 6.435, 13.463], [5.689, 0.572, 6.339], [8.088, 7.968, 7.203], [10.138, 7.206, 8.637], [0.011, 1.93, 11.139], [8.647, 6.241, 16.664], [6.301, 4.551, 10.713], [8.391, 1.663, 7.712], [4.236, 2.666, 10.646], [6.766, 9.087, 9.188], [2.854, 0.858, 6.385], [1.548, 0.157, 5.712], [4.211, 0.313, 5.669], [1.118, 1.07, 10.254], [10.255, 7.656, 10.163], [7.412, 3.091, 15.54], [7.772, 4.866, 11.308], [1.402, 10.065, 15.874], [3.714, 9.028, 16.151], [4.683, 4.481, 7.222], [0.994, 3.729, 13.501], [2.106, 7.886, 11.993], [7.597, 10.174, 11.68], [9.358, 2.404, 10.113], [3.076, 2.492, 6.46], [7.508, 1.47, 15.542], [3.462, 3.806, 11.53], [6.43, 4.784, 9.104], [1.268, 7.935, 10.596], [9.149, 4.119, 8.117], [8.268, 6.291, 11.875], [2.651, 0.53, 7.995], [1.242, 7.866, 13.351], [9.586, 7.378, 7.103], [9.504, 0.503, 5.678], [8.792, 3.213, 5.678], [6.974, 1.133, 5.488], [5.295, 5.476, 11.616], [6.045, 9.573, 6.833], [3.931, 0.043, 12.367], [5.433, 1.809, 7.376], [8.686, 4.574, 6.623], [9.879, 0.874, 12.197], [8.615, 0.035, 12.923], [3.766, 5.179, 12.451], [1.196, 0.878, 8.629], [8.174, 1.086, 14.068], [10.424, 8.464, 6.206], [8.424, 2.576, 20.796], [10.198, 5.041, 18.43], [1.364, 2.573, 20.803], [8.703, 6.37, 18.692], [10.168, 1.221, 22.697], [3.169, 3.847, 20.323], [4.908, 7.675, 20.79], [6.053, 8.217, 18.439], [5.176, 1.304, 19.387], [10.25, 3.976, 20.365], [10.336, 8.958, 20.381], [6.456, 8.942, 20.356], [6.668, 5.0, 24.085], [3.081, 7.493, 18.912], [4.919, 8.952, 24.45], [5.038, 2.648, 20.926], [4.92, 7.584, 22.979], [3.236, 4.954, 18.584], [3.164, 3.75, 22.499], [6.668, 6.468, 22.691], [10.171, 3.749, 22.502], [10.168, 4.998, 24.088], [3.166, 1.22, 22.694], [8.438, 1.464, 18.925], [4.915, 3.703, 24.45], [1.421, 8.949, 24.451], [2.395, 4.653, 13.55], [10.167, 6.468, 22.695], [1.506, 10.304, 20.636], [1.42, 3.702, 24.462], [1.417, 0.891, 24.512], [8.418, 0.895, 24.511], [1.145, 2.44, 14.484], [8.414, 6.147, 24.509], [6.675, 3.747, 22.502], [4.919, 0.893, 24.504], [4.936, 5.044, 20.429], [4.918, 2.334, 22.978], [6.675, 8.997, 22.496], [1.326, 1.224, 19.112], [1.417, 7.583, 22.976], [1.417, 6.145, 24.509], [8.419, 7.586, 22.977], [1.528, 6.168, 18.358], [6.683, 2.7, 18.827], [3.28, 2.116, 19.166], [1.513, 1.952, 17.211], [1.431, 7.8, 20.928], [10.168, 10.246, 24.082], [3.022, 8.988, 20.317], [9.896, 0.07, 19.244], [10.165, 2.589, 18.848], [3.17, 6.469, 22.695], [6.67, 10.249, 24.081], [10.17, 8.998, 22.495], [7.046, 0.18, 19.574], [6.74, 4.061, 20.354], [8.529, 5.162, 20.406], [1.417, 2.336, 22.986], [8.42, 2.338, 22.984], [3.167, 10.245, 24.081], [8.423, 3.703, 24.46], [8.514, 1.267, 16.864], [6.735, 5.51, 18.594], [3.167, 4.998, 24.086], [6.672, 1.22, 22.691], [4.703, 10.199, 20.481], [4.92, 6.146, 24.512], [8.421, 8.952, 24.452], [4.78, 6.364, 18.86], [3.167, 8.997, 22.494], [4.858, 0.379, 17.691], [8.338, 8.072, 20.603], [5.637, 9.292, 16.701], [4.406, 3.503, 15.842], [10.384, 3.273, 16.43], [3.335, 0.729, 13.701], [4.631, 6.179, 16.762], [1.097, 10.39, 13.747], [10.326, 7.57, 18.905], [6.631, 5.162, 16.003], [3.468, 1.457, 16.01], [10.06, 6.986, 14.822], [1.47, 7.632, 16.798], [9.737, 6.556, 11.258], [5.805, 7.683, 13.351], [3.344, 5.112, 15.592], [1.444, 5.086, 20.3], [9.317, 9.267, 13.609], [4.525, 5.64, 13.951], [6.222, 0.482, 15.617], [6.467, 8.005, 15.459], [10.371, 4.687, 14.173]]}, "structure_after_r2SCAN": {"cell_angstrom": [10.5, 10.5, 30.0], "elements": "O Si Si Si O O O Si O O O O O O O Si O O Si Si O O Si O O Si O O Si O Si O Si O Si O O O Si O O O O O Si Si O O O Si O O O O Si O O Si O O O O O Si O Si O Si Si Si O O O O O Hf O Hf O O Hf Hf Hf Hf Hf O O O Hf O O O O Hf O Hf O O O O O O O O O O O O O Hf O Hf Hf O Hf Hf O O O O Hf Hf O O O Hf O O Hf O Hf Hf Hf O O O Hf O O O O Hf O O O Sn O La O O La O La La La O O La Sn O O O O O O", "tags": "111010100110101011000100100011101000011111101111011010101000010100111010111121111111212121222221221212221222122122211111211122211122221122122121111111111111111111111", "positions_angstrom": [[2.125, 9.493, 18.041], [7.708, 8.93, 10.511], [2.096, 8.725, 16.568], [6.634, 8.382, 7.746], [5.281, 9.59, 12.546], [3.826, 2.789, 9.061], [7.332, 7.439, 11.147], [9.465, 2.589, 8.514], [0.504, 2.255, 8.05], [1.479, 4.755, 16.329], [3.194, 6.515, 11.876], [0.215, 10.23, 8.007], [9.314, 8.892, 10.277], [9.564, 5.928, 6.326], [4.039, 1.002, 11.037], [0.152, 10.073, 6.372], [0.628, 3.149, 11.855], [5.871, 2.882, 10.771], [8.408, 1.641, 6.077], [4.251, 2.934, 7.521], [5.741, 6.997, 7.748], [2.836, 9.241, 11.871], [5.97, 5.375, 7.669], [7.142, 5.053, 6.605], [7.982, 6.325, 13.375], [5.689, 0.572, 6.339], [8.088, 7.968, 7.203], [10.138, 7.206, 8.637], [-0.031, 1.896, 11.102], [8.55, 6.006, 16.471], [6.325, 4.432, 10.675], [8.391, 1.663, 7.712], [4.281, 2.534, 10.608], [6.766, 9.087, 9.188], [2.854, 0.858, 6.385], [1.548, 0.157, 5.712], [4.211, 0.313, 5.669], [1.096, 1.028, 10.251], [10.274, 7.588, 10.168], [7.376, 2.873, 15.491], [7.794, 4.742, 11.266], [1.194, 9.68, 15.612], [3.576, 8.705, 15.836], [4.683, 4.481, 7.222], [0.927, 3.662, 13.391], [2.146, 7.744, 11.905], [7.568, 10.129, 11.577], [9.31, 2.36, 10.09], [3.076, 2.492, 6.46], [7.385, 1.247, 15.416], [3.498, 3.609, 11.551], [6.43, 4.784, 9.104], [1.313, 7.8, 10.511], [9.149, 4.119, 8.117], [8.265, 6.185, 11.806], [2.651, 0.53, 7.995], [1.235, 7.748, 13.219], [9.586, 7.378, 7.103], [9.504, 0.503, 5.678], [8.792, 3.213, 5.678], [6.974, 1.133, 5.488], [5.289, 5.342, 11.537], [6.045, 9.573, 6.833], [3.97, -0.082, 12.261], [5.433, 1.809, 7.376], [8.686, 4.574, 6.623], [9.827, 0.852, 12.156], [8.568, -0.045, 12.823], [3.765, 5.016, 12.389], [1.196, 0.878, 8.629], [8.02, 0.97, 13.926], [10.424, 8.464, 6.206], [8.293, 2.167, 20.529], [10.054, 4.694, 18.208], [1.241, 2.17, 20.516], [8.57, 6.036, 18.498], [10.038, 0.796, 22.404], [3.058, 3.446, 20.034], [4.797, 7.267, 20.505], [5.926, 7.868, 18.17], [5.062, 0.903, 19.148], [10.125, 3.592, 20.098], [10.222, 8.582, 20.098], [6.331, 8.556, 20.076], [6.538, 4.575, 23.792], [2.968, 7.136, 18.638], [4.789, 8.527, 24.156], [4.892, 2.248, 20.648], [4.789, 7.159, 22.686], [3.149, 4.604, 18.343], [3.033, 3.325, 22.206], [6.537, 6.043, 22.398], [10.041, 3.324, 22.209], [10.037, 4.574, 23.795], [3.036, 0.796, 22.401], [8.318, 1.082, 18.682], [4.785, 3.278, 24.157], [1.29, 8.524, 24.158], [2.327, 4.581, 13.451], [10.037, 6.044, 22.402], [1.38, 9.913, 20.36], [1.29, 3.277, 24.169], [1.287, 0.467, 24.219], [8.287, 0.47, 24.218], [1.08, 2.33, 14.309], [8.284, 5.722, 24.216], [6.545, 3.323, 22.209], [4.789, 0.468, 24.211], [4.822, 4.643, 20.191], [4.788, 1.909, 22.685], [6.545, 8.572, 22.203], [1.174, 0.847, 18.82], [1.287, 7.159, 22.683], [1.286, 5.72, 24.216], [8.288, 7.161, 22.684], [1.408, 5.817, 18.152], [6.55, 2.298, 18.569], [3.164, 1.74, 18.85], [1.33, 1.584, 16.949], [1.312, 7.399, 20.627], [10.038, 9.821, 23.789], [2.896, 8.618, 20.033], [9.771, -0.309, 18.978], [10.021, 2.225, 18.588], [3.039, 6.044, 22.402], [6.54, 9.824, 23.788], [10.04, 8.573, 22.202], [6.921, -0.216, 19.301], [6.617, 3.675, 20.075], [8.4, 4.764, 20.18], [1.287, 1.912, 22.692], [8.29, 1.913, 22.69], [3.037, 9.82, 23.788], [8.293, 3.278, 24.167], [8.44, 0.921, 16.647], [6.626, 5.152, 18.362], [3.036, 4.573, 23.793], [6.541, 0.795, 22.398], [4.592, 9.799, 20.244], [4.789, 5.721, 24.219], [8.291, 8.527, 24.159], [4.68, 6.004, 18.646], [3.037, 8.572, 22.201], [4.646, -0.032, 17.485], [8.215, 7.648, 20.288], [5.481, 8.982, 16.46], [4.322, 3.254, 15.654], [10.207, 3.024, 16.217], [3.302, 0.619, 13.546], [4.541, 5.932, 16.56], [1.079, 10.246, 13.527], [10.226, 7.225, 18.617], [6.56, 4.985, 15.707], [3.371, 1.252, 15.881], [10.009, 6.912, 14.737], [1.37, 7.27, 16.525], [9.748, 6.463, 11.228], [5.69, 7.515, 13.137], [3.258, 4.864, 15.454], [1.33, 4.682, 20.037], [9.291, 9.185, 13.473], [4.53, 5.4, 13.857], [6.092, 0.278, 15.501], [6.382, 7.769, 15.237], [10.279, 4.592, 14.041]]}, "run_times": ["melt and quench of 2 cells with the learned potential PET-MAD, 64 runs (165 atoms): 2,073 to 5,273 s each on 4 vCPUs (AMD EPYC, Intel Xeon).", "r²SCAN relaxation, 128 runs (165 atoms): 131 to 2,076 s each on 16 vCPUs (AMD EPYC, Intel Xeon).", "HSE06 single point, 4 runs (165 atoms): 405 to 463 s each on 16 vCPUs (AMD EPYC)."]}